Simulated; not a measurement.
{"formula": "LaCuNb2O7Cl", "space_group": "P4/mmm", "property": "orbital make-up of the electronic states", "method": {"name": "r²SCAN+U (U = 3 eV on Cu), with Löwdin's projections of the states", "program": "our DFT code", "known_error": "In our tests on eleven compounds of Cr to Ni, VASP's U, which acts on other orbitals than our DFT code's, gave the d states 1 to 9 points more of the valence edge, in one made the lowest empty state another band's, and moved the d states' centre up by up to 0.4 eV and the anion's p down by up to 0.6 in the five where those were compared, while another choice of orbitals often changes a share by 10 to 60% of itself."}, "notes": ["Our DFT code projects the states on free atoms' orbitals, made orthogonal by Löwdin's method, and our own script averages over energy, so counts and shares are approximate.", "A shell's centre is the mean energy of the middle 80% of its filled states, over all its element's atoms, and its marks are the means around their 10% and 90% points. Its count includes its share of the bonds, so a formally empty shell has one too.", "What a shell has below the lowest energy that is counted, as in the 2s bands of N, O and F, is left out, so its count can be short.", "Energies are from the valence-band top, and states are counted down to −12 eV. A shell may have gaps between its marks, so its centre is a mean and needn't be a level. Weight in a distant band can pull a mark far out, and the centre too.", "The U lowers the filled states of the shell that it acts on and raises the empty ones, so these figures depend on its size.", "The shares of the highest filled and the lowest empty state are means over any states that are degenerate with them. Those within 0.3 eV can differ, since a flatter band nearby can outweigh that state.", "The rest of the states lies in shells that aren't named, such as most elements' outer s, or in no orbital, as between the atoms. Most metals' empty p shells aren't projected on, so their neighbours' counts and shares take in part of that weight.", "The d shell of La is wide enough to take in part of the neighbours' states, so its weight in the filled states can be too high.", "The f shell of La is empty in the free atom, so its count is mixed in from other states, and its weight in the filled states depends much on the projection.", "The remaining notes are on the crystal's structure and ground state.", "A real form can lie above another if it is made at high pressure or temperature. DFT can also misrank two forms, as r²SCAN puts rutile above anatase, and hcp Co above bcc.", "In our tests on ten oxides and oxychlorides of divalent Cu, the gap in r²SCAN with a U missed measured ones by 0.4 eV on average, and was from 1.0 too narrow to 0.4 too wide.", "r²SCAN+U can choose the wrong magnetic order, or give one to a crystal that really has none."], "caution": "The crystal's structure or ground state is in some doubt; see the notes after the results.", "values": {"filled_shells": {"La 5d": {"electrons_per_atom": 1.1, "centre_eV": -3.06, "lower_mark_eV": -5.1, "upper_mark_eV": -1.0}, "La 4f": {"electrons_per_atom": 0.2, "centre_eV": -1.96, "lower_mark_eV": -4.3, "upper_mark_eV": -0.5}, "Cu 3d": {"electrons_per_atom": 9.2, "centre_eV": -3.55, "lower_mark_eV": -5.1, "upper_mark_eV": -1.7}, "Nb 4d": {"electrons_per_atom": 2.5, "centre_eV": -4.3, "lower_mark_eV": -5.6, "upper_mark_eV": -2.0}, "O 2p": {"electrons_per_atom": 4.8, "centre_eV": -2.83, "lower_mark_eV": -5.2, "upper_mark_eV": -0.9}, "Cl 3p": {"electrons_per_atom": 5.6, "centre_eV": -1.11, "lower_mark_eV": -3.4, "upper_mark_eV": -0.3}}, "shares_within_0.3_eV_of_the_valence_band_top_percent": {"Cl 3p": 64, "O 2p": 19, "Cu 3d": 15, "Nb 4d": 1, "the rest": 2}, "shares_within_0.3_eV_of_the_conduction_band_bottom_percent": {"Cu 3d": 62, "Cl 3p": 16, "O 2p": 11, "Nb 4d": 2, "the rest": 9}, "shares_of_the_highest_filled_state_percent": {"Cl 3p": 82, "Cu 3d": 17, "the rest": 1}, "shares_of_the_lowest_empty_state_percent": {"Cu 3d": 63, "Cl 3p": 12, "O 2p": 9, "Nb 4d": 3, "the rest": 13}}, "structure": {"cell": {"a": 3.864, "c": 11.786}, "sites": [["La", "1a", 0, 0, 0], ["Cu", "1d", 0.5, 0.5, 0.5], ["Nb", "2h", 0.5, 0.5, 0.1934], ["O", "1c", 0.5, 0.5, 0], ["O", "2h", 0.5, 0.5, 0.3441], ["O", "4i", 0, 0.5, 0.1558], ["Cl", "1b", 0, 0, 0.5]], "relaxed_in": "r²SCAN+U (U = 3 eV on Cu)", "starting_structure": "a calculated one from the Materials Project"}, "ground_state": {"method": "r²SCAN+U", "program": "our DFT code", "energy_above_hull_meV_per_atom": 46, "magnetic_order": "antiferromagnetic"}, "notes_on_the_results": {"notes": ["The remaining notes are on the crystal's structure and ground state.", "Another structure of this formula, one from the Materials Project in space group Pbam, lies 15 meV per atom below the crystal.", "The electrons with a U may settle in several states, and this is the lowest that a search found in this cell."]}, "run_times": {"this_property": ["Our DFT code, r²SCAN+U single point with density of states (24 atoms, 112 k-points, 896-point k-mesh for the density of states, spin-polarised): 79 s on 16 vCPUs (AMD EPYC)."]}}